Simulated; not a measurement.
{"formula": "TaRu2Au", "space_group": "P4/mmm", "property": "plasma frequency and Fermi velocity", "method": {"name": "r²SCAN", "program": "The DFT code and BoltzTraP2 26.3.1", "known_error": "In our tests on 28 metals, its plasma frequencies missed the measured ones by 13% in the median and were mostly too high, most of all in the magnets Fe and FeSn, at 1.7 and 2.6 times the measured."}, "notes": ["BoltzTraP2 interpolated the bands from 308 irreducible k-points. The sums over the Fermi surface are at 300 K, without spin–orbit coupling. The plasma frequency is Drude's, unscreened. All electrons are taken to have one mean free path λ, which isn't calculated. Correlations that make electrons heavier are left out."], "structure": {"cell": {"a": 4.02, "c": 3.746}, "sites": [["Ta", "1a", 0, 0, 0], ["Ru", "2e", 0, 0.5, 0.5], ["Au", "1c", 0.5, 0.5, 0]], "relaxed_in": "r²SCAN", "starting_structure": "a calculated one from the Alexandria database"}, "values": {"plasma_frequency_eV": 5.27, "rms_fermi_velocity_1e5_m_per_s": 5.67, "resistivity_times_mean_free_path_1e-16_ohm_m2": 10.7, "lowest_plasma_frequency_eV": 4.56, "highest_plasma_frequency_eV": 5.59, "resistivity_times_mean_free_path_along_best_axis_1e-16_ohm_m2": 9.5, "resistivity_times_mean_free_path_along_worst_axis_1e-16_ohm_m2": 14.4}, "ground_state": {"method": "r²SCAN", "program": "dft", "energy_above_hull_meV_per_atom": 78, "magnetic_order": "none"}, "notes_on_the_results": {"notes": ["The plasma frequency is 5.59 eV in the ab plane and 4.56 along c, with a root mean square of 5.27. On their own k-mesh, these sums have 0.50 states per eV and atom at the Fermi level.", "The resistivity times λ is 9.50 × 10⁻¹⁶ Ω m² in the ab plane and 14.4 along c, with a harmonic mean of 10.7."]}, "run_times": {"this_property": ["r²SCAN single point with band energies, 3 runs (4 atoms, 686 k-points): from 8 s (bands at 308 k-points) to 13 s (bands at 320 k-points) on 4 vCPUs (AMD EPYC), summing to 30 s.", "BoltzTraP2, band interpolation and Boltzmann transport, 2 runs (4 atoms, 6 bands): 9 s (125 irreducible k-points) and 10 s (308 irreducible k-points) on 4 vCPUs (Intel Xeon).", "Together these used 3.3 vCPU-minutes."]}}